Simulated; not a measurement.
{"formula": "La2Pt4ZnSb3", "space_group": "P-4m2", "property": "Bader charges", "method": {"name": "r²SCAN, with Bader's analysis of the density", "program": "our DFT code", "known_error": "In our tests on over 100 crystals, our DFT code's and VASP's mean charges of an element differed by 0.01 e in the median, and by about 0.3 e at most, in perchlorates, where our DFT code's match a calculation with all the electrons."}, "notes": ["Sites are numbered by element in the order of the structure's list, and are given only where an element's atoms differ by 0.05 e or more.", "A Bader charge is not an oxidation state: in a salt it's usually smaller, and in an alloy it also counts how the atoms share the space.", "Our own script averages the atoms' charges, and gives any maximum of the density on a bond between two like atoms of a non-metal or metalloid to those atoms.", "Electrons between the atoms, as in an electride, count as an atom's unless the density has a maximum there.", "The values leave out spin–orbit coupling."], "values": {"mean_charges_e": {"La": 1.65, "Pt": -1.14, "Zn": 0.38, "Sb": 0.3}, "charges_of_unlike_sites_e": {"Pt1": -0.98, "Pt2": -0.97, "Pt3": -1.31}, "mean_basin_volumes_Å3": {"La": 22.5, "Pt": 24.2, "Zn": 14.4, "Sb": 21.1}}, "structure": {"cell": {"a": 4.574, "c": 10.48}, "sites": [["La", "2g", 0, 0.5, 0.245], ["Pt", "1a", 0, 0, 0], ["Pt", "1b", 0.5, 0.5, 0], ["Pt", "2g", 0, 0.5, 0.6201], ["Zn", "1c", 0.5, 0.5, 0.5], ["Sb", "1d", 0, 0, 0.5], ["Sb", "2g", 0, 0.5, 0.8675]], "relaxed_in": "r²SCAN", "starting_structure": "a calculated one from the Alexandria database"}, "ground_state": {"method": "r²SCAN", "program": "our DFT code", "energy_above_hull_meV_per_atom": 33, "magnetic_order": "none"}, "run_times": {"this_property": ["Our DFT code, r²SCAN single point with Bader charges (10 atoms, 384 k-points): 42 s on 4 vCPUs (AMD EPYC)."]}}